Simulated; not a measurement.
{"formula": "InSb", "space_group": "F-43m", "property": "the gap, split-off energies, and Rashba and valley splittings of an insulator", "method": {"name": "a study of the band edges with spin–orbit coupling, starting from the crystal as relaxed in r²SCAN+rVV10", "program": "dft", "settings": {"functional": "r2SCAN"}, "run_in": "r²SCAN with spin–orbit coupling", "as_run": ["The DFT code calculated the crystal again in r²SCAN with spin–orbit coupling, self-consistently and with no atom moved."], "in_general": "The DFT code finds the band edges self-consistently with spin–orbit coupling, on the ground state's structure. A Rashba or other linear coefficient is half the slope at which the spins' branches part, from where time reversal joins them. In r²SCAN, split-off energies lie typically 5% under the measurements in Carrier and Wei (arXiv:cond-mat/0403409). One giant Rashba splitting matches Sakano's photoemission (arXiv:1205.3005). The gaps are too narrow. The DFT code gives the levels and spins. Our own scripts take their differences and slopes, and take the crystal field out of a split-off energy by Hopfield's model."}, "notes": ["The DFT code calculated the crystal again in r²SCAN with spin–orbit coupling, self-consistently and with no atom moved."], "values": {"band_gap_with_spin–orbit_coupling_in_r²SCAN_in_eV": 0, "split-off_energy_of_the_valence_edge_in_r²SCAN_in_eV": null, "spin_splitting_at_the_valence_edge_in_r²SCAN_in_meV": null, "linear_coefficient_of_the_valence_edge's_spin_splitting_in_r²SCAN_in_eV_Å": null, "share_of_Rashba's_pattern_in_the_valence_edge's_spins_in_r²SCAN_in_%": null, "share_of_the_valence_edge's_spins_on_one_axis_in_r²SCAN_in_%": null, "overall_share_of_the_valence_edge's_spins_on_one_axis_in_r²SCAN_in_%": null, "split-off_energy_of_the_conduction_edge_in_r²SCAN_in_eV": null, "spin_splitting_at_the_conduction_edge_in_r²SCAN_in_meV": null, "linear_coefficient_of_the_conduction_edge's_spin_splitting_in_r²SCAN_in_eV_Å": null, "share_of_Rashba's_pattern_in_the_conduction_edge's_spins_in_r²SCAN_in_%": null, "share_of_the_conduction_edge's_spins_on_one_axis_in_r²SCAN_in_%": null, "overall_share_of_the_conduction_edge's_spins_on_one_axis_in_r²SCAN_in_%": null, "valley_splitting_of_the_valence_edge_in_r²SCAN_in_meV": null}, "structure": {"cell": {"a": 6.522}, "sites": [["In", "4a", 0, 0, 0], ["Sb", "4c", 0.25, 0.25, 0.25]], "relaxed_in": "r²SCAN+rVV10", "starting_structure": "a measured one from the Crystallography Open Database"}, "notes_on_the_results": {"notes": ["Band gap with the coupling: none, or under 0.05 eV, against 0.12 eV without it. So the crystal has no band edges to tell of in this functional."]}, "run_times": {"this_calculation": ["r²SCAN single point, 2 runs (2 atoms): 2 s (5×5×5 k-mesh) and 2 s (8×8×8 k-mesh) on 4 vCPUs (Intel Xeon).", "r²SCAN single point with band energies, 3 runs (2 atoms, 7×7×7 k-mesh): from 2 s (bands at 2 k-points) to 3 s (bands at 72 k-points) on 4 vCPUs (Intel Xeon), summing to 7 s.", "r²SCAN+SOC single point with band energies (2 atoms, 6×6×6 k-mesh, with a search for the band edges over many further k-points): 12 s on 4 vCPUs (Intel Xeon).", "Together these used 92 vCPU-seconds."]}}